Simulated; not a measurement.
{"formula": "CeRh3B", "space_group": "Pm-3m", "property": "orbital make-up of the electronic states", "method": {"name": "r²SCAN, with Löwdin's projections of the states", "program": "our DFT code", "known_error": "In our tests on 61 crystals, our DFT code and VASP agreed within 0.05 eV on a centre and 1 point on a share nine times in ten, but another choice of orbitals often changes a share by 10 to 60% of itself, and typically moves a centre by 0.1 eV, or by 0.3 for an early metal's d and 0.7 for a metal's p."}, "notes": ["Our DFT code projects the states on free atoms' orbitals, made orthogonal by Löwdin's method, and our own script averages over energy, so counts and shares are approximate.", "A shell's centre is the mean energy of the middle 80% of its filled states, over all its element's atoms, and its marks are the means around their 10% and 90% points. Its count includes its share of the bonds, so a formally empty shell has one too.", "Energies are from the Fermi level, and states are counted down to −12 eV, or −17 for Ce 5d and B 2p. A shell may have gaps between its marks, so its centre is a mean and needn't be a level. Weight in a distant band can pull a mark far out, and the centre too.", "Densities of states are of both spins, and are converged to about 5%, except beside narrow peaks and in dips. Those at the Fermi level are averaged over about 0.1 eV, so beside a steep edge they take in its tail.", "The rest of the states lies in shells that aren't named, such as most elements' outer s, or in no orbital, as between the atoms. Most metals' empty p shells aren't projected on, so their neighbours' counts and shares take in part of that weight.", "The d shell of Ce is wide enough to take in part of the neighbours' states, so its weight in the filled states and at the Fermi level can be too high.", "These states are calculated without spin–orbit coupling, which would split Ce 4f.", "The remaining notes are on the crystal's structure and ground state.", "r²SCAN leaves the 4f electron of trivalent Ce at the Fermi level, which can make an insulator a metal. A partly filled 4f shell has several states in r²SCAN, and a calculation can end in one that is up to 0.1 eV per atom above the lowest."], "caution": "Some of these results are doubtful; see the notes after them.", "values": {"filled_shells": {"Ce 5d": {"electrons_per_atom": 2.3, "centre_eV": -3.17, "lower_mark_eV": -5.2, "upper_mark_eV": -1.3}, "Ce 4f": {"electrons_per_atom": 1.1, "centre_eV": -1.56, "lower_mark_eV": -3.4, "upper_mark_eV": 0.0}, "Rh 4d": {"electrons_per_atom": 8.2, "centre_eV": -2.88, "lower_mark_eV": -5.2, "upper_mark_eV": -1.1}, "B 2p": {"electrons_per_atom": 2.4, "centre_eV": -4.65, "lower_mark_eV": -6.3, "upper_mark_eV": -1.7}}, "states_at_the_fermi_level_per_eV_per_atom": 0.81, "mean_states_per_eV_per_atom_in_ranges_from_the_fermi_level": {"−1.5 to 0 eV": 0.66, "−0.3 to 0 eV": 0.44, "0 to 0.3 eV": 1.79, "0 to 1.5 eV": 2.05}, "shares_at_the_fermi_level_percent": {"Ce 4f": 86, "Rh 4d": 11, "Ce 5d": 1, "B 2p": 1, "the rest": 2}, "states_at_the_fermi_level_per_eV_per_atom_of_its_element": {"Ce 5d": 0.034, "Ce 4f": 3.49, "Rh 4d": 0.15, "B 2p": 0.024}}, "structure": {"cell": {"a": 4.208}, "sites": [["Ce", "1a", 0, 0, 0], ["Rh", "3c", 0, 0.5, 0.5], ["B", "1b", 0.5, 0.5, 0.5]], "relaxed_in": "r²SCAN", "starting_structure": "a measured one from the Crystallography Open Database"}, "ground_state": {"method": "r²SCAN", "program": "our DFT code", "energy_above_hull_meV_per_atom": 0, "magnetic_order": "ferromagnetic", "kind_of_order_is_decided_in_this_method": false}, "notes_on_the_results": {"notes": ["Averaged over about 0.1 eV, the curve that gives the ranges' means has 1.364 at its own Fermi level, so the figures at the Fermi level depend much on how the states are smeared and sampled.", "Within 1.5 eV of the Fermi level the density of states, per eV and atom and averaged over about 0.1 eV, is highest (7.46) at +0.55 eV. It stays above half of that from +0.38 to +0.68 eV. Within 1.5 eV of the Fermi level it is lowest (0.18) at +1.00 eV.", "The remaining notes are on the crystal's structure and ground state.", "The magnetic order is undecided, since the lowest states are too close to rank with confidence. DFT often gives a metal weak moments that the real one lacks, so this one's may not be real."]}, "run_times": {"this_property": ["Our DFT code, r²SCAN single point with density of states (5 atoms, 9×9×9 k-mesh, 16×16×16 k-mesh for the density of states, spin-polarised): 33 s on 4 vCPUs (AMD EPYC)."]}}